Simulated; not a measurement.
{"material": "amorphous Si₅₈Mg₄₂ oxide", "family": "silicate glasses and oxynitrides", "design": {"base": "Si", "second": "Mg", "second_percent": 42, "third": null, "third_percent": 0, "fourth": null, "fourth_percent": 0, "nitrogen": 0}, "nominal_atomic_percent": {"Mg": 16.28, "O": 61.24, "Si": 22.48}, "method": "One cell of this glass, which learned potentials quenched from the melt and DFT then relaxed. One cell's values scatter about the glass's. Springs kept the hot anions from pairing. So fast a quench leaves more disorder than a real glass has, and the composition may really crystallise or unmix. VASP then calculated the cells in r²SCAN+rVV10 at one k-point, without spin. A cell counts as relaxed if no force is over 0.15 eV/Å. A learned potential proposes how the ions follow a strain or a field, and directions in which it slides are pinned. That can leave one cell's modulus a fifth too high. The moduli are Voigt's averages, an upper bound. Neighbours are counted within 1.32 times the cation's usual distance to its three nearest anions, and their means are over the cations. The mean bond length averages each kind of bond's median. The formation energy is from the elements' crystals and molecules, whose runs had their own cutoff and k-meshes, with no correction. The electrons' responses are plain r²SCAN's. The spectrum is of independent electrons on a finer mesh, with the empty bands raised by HSE06's shift. Tauc's line is fitted where α is 30,000 to 200,000 per cm, and no gap is given where it ends well below the cells' lowest transitions. The index is at 633 nm, from ε∞ in a finite field, with that spectrum's dispersion.", "check_against_measurements": {"summary": "Against measurements on dense films and bulk glasses of oxides and oxynitrides, this method's mean error, and its root-mean-square error in a change, were: density 1% low and 5% (45 cases); Young's modulus 18% low and 21% (29 cases); index 1% high and 3% (34 cases); dielectric constant κ 3% low and 37% (76 cases); Tauc gap 13% low and 23% (31 cases, and 1 with no value). Over amorphous materials of all sorts, they were 1% high and 2% for 50 bond lengths, and 1% high and 13% for 53 coordination numbers. No formation energy or thermal conductivity was compared.", "properties": {"density": {"bar": "met", "least_change_taken_as_resolved": "12%"}, "Young's modulus": {"bar": "missed, with an error in a change of 21% (23% among films), against a bar of 11% and 64% for predicting no change", "least_change_taken_as_resolved": "26%"}, "refractive index": {"bar": "missed, with an error in a change of 4.1% among films, against a bar of 3.5% and 19% for predicting no change", "least_change_taken_as_resolved": "7%"}, "dielectric constant κ": {"bar": "missed, with an error in a change of 37% (45% among films), against a bar of 15% and 90% for predicting no change", "least_change_taken_as_resolved": "57%"}, "Tauc gap": {"bar": "missed, with an error in a change of 23%, against a bar of 9% and 39% for predicting no change", "least_change_taken_as_resolved": "26%"}, "mean bond length": {"bar": "missed, with an error in a change of 2.7% among films, against a bar of 2% and 22% for predicting no change", "least_change_taken_as_resolved": "4%"}, "mean coordination number": {"bar": "missed, with an error in a change of 13% (15% among films), against a bar of 10% and 69% for predicting no change", "least_change_taken_as_resolved": "17%"}}}, "atoms_in_the_cell": {"Mg": 16, "O": 60, "Si": 22}, "density_g_per_cm3": 2.711, "youngs_modulus_gpa": 108.513, "mean_coordination": 4.342, "mean_bond_length_angstrom": 1.807, "formation_energy_ev_per_atom": -2.969, "bulk_modulus_gpa": 80.768, "shear_modulus_gpa": 42.518, "failures": [], "structure_from_the_learned_potential": {"cubic_cell_side_angstrom": 10.662, "positions_angstrom": {"Mg": [[9.328, 0.823, 7.584], [4.184, 8.673, 7.131], [8.329, 6.856, 2.152], [2.595, 2.203, 1.614], [9.784, 6.394, 7.359], [6.25, 4.354, 8.062], [6.223, 1.128, 6.537], [0.684, 9.436, 7.988], [5.652, 4.152, 2.729], [0.129, 6.847, 10.06], [4.664, 6.256, 5.745], [4.197, 1.616, 8.891], [0.786, 10.475, 0.156], [8.208, 3.249, 6.084], [4.207, 0.022, 0.608], [8.408, 3.367, 1.69]], "O": [[9.995, 5.36, 8.981], [7.335, 0.269, 7.95], [5.965, 8.54, 8.363], [9.712, 7.468, 5.539], [5.351, 0.091, 9.662], [2.421, 5.302, 8.418], [0.224, 0.024, 1.919], [4.491, 2.205, 4.537], [6.712, 5.898, 9.451], [7.565, 1.536, 5.179], [8.119, 4.145, 10.522], [6.362, 6.925, 0.942], [4.028, 2.158, 0.182], [8.88, 8.927, 1.825], [8.952, 7.02, 0.281], [5.617, 4.345, 0.629], [0.383, 0.608, 8.735], [1.371, 1.744, 0.189], [3.545, 10.5, 4.834], [8.087, 3.614, 8.021], [9.814, 9.777, 6.768], [0.583, 3.498, 4.25], [9.903, 2.168, 6.227], [5.185, 4.761, 4.588], [7.593, 6.889, 4.127], [8.255, 7.421, 7.87], [7.68, 9.227, 5.074], [2.57, 9.87, 10.364], [1.815, 1.602, 5.839], [10.278, 9.032, 10.062], [4.273, 0.953, 7.041], [3.103, 7.052, 6.559], [5.927, 6.101, 7.192], [10.25, 3.68, 1.871], [5.362, 8.087, 5.506], [8.465, 0.643, 2.802], [6.056, 3.137, 6.475], [9.835, 5.791, 3.451], [4.244, 8.491, 0.845], [10.037, 9.601, 4.125], [2.425, 9.841, 7.08], [1.013, 4.009, 6.687], [5.912, 0.288, 3.612], [2.192, 2.638, 8.527], [6.93, 2.64, 2.808], [1.782, 7.303, 0.346], [0.845, 7.401, 8.077], [8.864, 5.086, 5.842], [3.626, 0.711, 2.362], [3.091, 4.723, 0.278], [3.588, 3.719, 2.507], [10.146, 2.833, 9.362], [3.342, 7.771, 8.969], [7.636, 9.43, 10.201], [7.484, 5.107, 1.965], [1.554, 5.36, 2.517], [5.826, 8.306, 2.997], [4.709, 3.592, 8.939], [3.573, 3.928, 6.447], [4.108, 6.29, 2.284]], "Si": [[6.554, 8.208, 4.472], [4.818, 3.477, 5.487], [7.233, 1.285, 3.631], [9.63, 10.178, 2.67], [2.377, 6.853, 7.964], [4.356, 0.754, 3.772], [0.873, 2.022, 9.378], [9.29, 9.082, 5.448], [8.913, 8.64, 0.158], [0.628, 2.752, 5.702], [2.895, 8.292, 10.495], [9.097, 4.06, 9.194], [2.376, 3.963, 7.545], [5.12, 7.477, 1.784], [6.941, 5.373, 0.376], [2.921, 0.443, 6.225], [6.771, 7.036, 8.208], [3.022, 5.095, 1.892], [6.61, 9.95, 9.044], [4.333, 3.72, 10.497], [8.97, 6.225, 4.769], [0.236, 4.527, 3.016]]}}, "structure_relaxed_by_dft": {"cubic_cell_side_angstrom": 10.641, "positions_angstrom": {"Mg": [[9.3, 0.808, 7.564], [4.171, 8.667, 7.102], [8.33, 6.839, 2.156], [2.577, 2.196, 1.628], [9.772, 6.389, 7.339], [6.218, 4.347, 8.032], [6.201, 1.119, 6.539], [0.672, 9.409, 7.992], [5.656, 4.147, 2.716], [0.129, 6.822, 10.039], [4.642, 6.26, 5.691], [4.175, 1.603, 8.881], [0.784, 10.456, 0.147], [8.178, 3.232, 6.08], [4.194, 0.036, 0.609], [8.398, 3.381, 1.691]], "O": [[9.966, 5.358, 8.954], [7.327, 0.267, 7.939], [5.947, 8.526, 8.348], [9.698, 7.443, 5.527], [5.34, 0.099, 9.649], [2.419, 5.289, 8.41], [0.244, 0.023, 1.912], [4.48, 2.189, 4.524], [6.688, 5.886, 9.416], [7.551, 1.51, 5.183], [8.105, 4.15, 10.51], [6.353, 6.925, 0.922], [4.019, 2.15, 0.192], [8.88, 8.889, 1.829], [8.925, 6.986, 0.276], [5.607, 4.339, 0.624], [0.367, 0.606, 8.727], [1.373, 1.744, 0.193], [3.54, 10.458, 4.832], [8.053, 3.6, 8.012], [9.8, 9.749, 6.766], [0.577, 3.487, 4.236], [9.876, 2.16, 6.223], [5.176, 4.753, 4.562], [7.573, 6.879, 4.121], [8.233, 7.412, 7.837], [7.682, 9.217, 5.057], [2.567, 9.863, 10.326], [1.812, 1.601, 5.814], [10.263, 8.999, 10.034], [4.26, 0.939, 7.034], [3.1, 7.043, 6.542], [5.898, 6.093, 7.154], [10.246, 3.694, 1.847], [5.354, 8.096, 5.497], [8.454, 0.619, 2.802], [6.041, 3.126, 6.455], [9.81, 5.778, 3.44], [4.238, 8.487, 0.839], [10.048, 9.577, 4.124], [2.401, 9.818, 7.079], [1.007, 4.005, 6.674], [5.903, 0.278, 3.589], [2.186, 2.621, 8.503], [6.941, 2.642, 2.822], [1.778, 7.294, 0.346], [0.845, 7.384, 8.066], [8.841, 5.06, 5.831], [3.602, 0.7, 2.361], [3.078, 4.716, 0.285], [3.586, 3.709, 2.508], [10.124, 2.837, 9.355], [3.347, 7.753, 8.952], [7.619, 9.415, 10.196], [7.458, 5.109, 1.971], [1.566, 5.371, 2.548], [5.82, 8.301, 2.988], [4.681, 3.583, 8.912], [3.56, 3.918, 6.42], [4.115, 6.284, 2.278]], "Si": [[6.546, 8.207, 4.46], [4.806, 3.468, 5.463], [7.228, 1.271, 3.63], [9.632, 10.146, 2.669], [2.378, 6.837, 7.949], [4.345, 0.736, 3.765], [0.866, 2.022, 9.363], [9.288, 9.059, 5.44], [8.895, 8.612, 0.157], [0.621, 2.744, 5.691], [2.893, 8.284, 10.471], [9.071, 4.054, 9.175], [2.375, 3.953, 7.53], [5.118, 7.476, 1.775], [6.931, 5.375, 0.368], [2.903, 0.435, 6.215], [6.747, 7.022, 8.175], [3.022, 5.094, 1.898], [6.597, 9.93, 9.032], [4.319, 3.713, 10.478], [8.944, 6.204, 4.762], [0.245, 4.529, 3.01]]}}, "run_times": ["melt and quench on the learned potential PET-MAD-S 1.6 (with VASP's single points, to correct its pressure), 3 runs (98 atoms): 10,063 to 10,141 s each on 4 vCPUs (AMD EPYC).", "r²SCAN+rVV10 relaxation in VASP, 6 runs (98 to 101 atoms): 191 to 503 s each on 16 vCPUs (AMD EPYC, Intel Xeon).", "r²SCAN response to a field in VASP, 4 runs (98 atoms): 659 to 1,236 s each on 16 vCPUs (AMD EPYC, Intel Xeon).", "r²SCAN+rVV10 force constants in VASP, 4 runs (98 atoms): 422 to 551 s each on 16 vCPUs (AMD EPYC, Intel Xeon).", "r²SCAN+rVV10 elastic constants in VASP, 6 runs (98 to 101 atoms): 529 to 986 s each on 16 vCPUs (AMD EPYC, Intel Xeon).", "HSE06 levels in VASP, 4 runs (98 atoms): 94 to 182 s each on 16 vCPUs (AMD EPYC).", "r²SCAN optical spectrum in VASP, 4 runs (98 atoms): 309 to 784 s each on 16 vCPUs (AMD EPYC, Intel Xeon).", "melt and quench on the learned potential PET-MAD-S 1.6, 3 runs (98 to 101 atoms): 4,526 to 6,901 s each on 4 vCPUs (AMD EPYC)."]}